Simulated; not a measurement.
{"formula": "Ni4Rh4Ga", "space_group": "I4/mmm", "property": "electric field gradients and quadrupole couplings", "method": {"name": "r²SCAN", "program": "our DFT code", "known_error": "In our tests on 74 crystals, none a known magnet or with a U, 83 quadrupole couplings lay typically 10% from the measured ones, but small ones can be far off, and in four salts with nearly degenerate d orbitals Fe's Mössbauer splittings were mostly 1.6 to 3 times too large."}, "notes": ["The gradients are for atoms at rest. Vzz is the tensor's principal value of largest size. A coupling is the size of eQVzz/h, for the isotope's tabulated quadrupole moment Q (Stone, IAEA, INDC(NDS)-0833, 2021).", "The gradient at Ni is less sure than the known error says. In our repeats of gradients over 0.3 × 10²¹ V/m² that passed our other checks, our DFT code's and VASP's sizes differed by over a quarter at 17 of 48 sites of Ni and 12 of 44 of Ir, against 4% of all others.", "The gradients are those of the magnetic state, whose order, uneven filling of the orbitals or slight distortion can give a site a gradient or an asymmetry that the structure's symmetry forbids. Where it makes a site's atoms differ, the largest is given. An NQR line leaves out the hyperfine field of that order, which would split it.", "The remaining notes are on the crystal's structure and ground state.", "r²SCAN can give a metal moments that are too large, or that the real one lacks, and can choose the wrong order."], "caution": "Some of these results are doubtful; see the notes after them.", "structure": {"cell": {"a": 7.736, "c": 3.732}, "sites": [["Ni", "8h", 0.332, 0.332, 0], ["Rh", "8i", 0.3271, 0, 0], ["Ga", "2a", 0, 0, 0]], "relaxed_in": "r²SCAN", "starting_structure": "a calculated one from the Alexandria database"}, "values": {"sites": {"Ni": {"Vzz_1e21_V_per_m2": 0.46, "asymmetry": 0.66, "isotope": "61Ni", "quadrupole_coupling_size_MHz": 1.79, "highest_NQR_line_MHz": 0.958}, "Rh": {"Vzz_1e21_V_per_m2": 0.73, "asymmetry": 0.7}, "Ga": {"Vzz_1e21_V_per_m2": 4.74, "asymmetry": 0.0, "Vzz_axis": "along c", "isotope": "69Ga", "quadrupole_coupling_size_MHz": 19.6, "highest_NQR_line_MHz": 9.79}}}, "ground_state": {"method": "r²SCAN", "program": "our DFT code", "energy_above_hull_meV_per_atom": 87, "magnetic_order": "ferromagnetic", "kind_of_order_is_decided_in_this_method": false}, "notes_on_the_results": {"notes": ["By Löwdin's projections, Ga's p orbital along the axis of Vzz holds 0.84 electrons, and the two across it 0.88 each on average. These counts move charge from anions to cations, so they compare only between sites with like neighbours, and to about 0.03 electron. In our tests an imbalance of under 0.2 electron followed the gradient poorly.", "At Ni and Rh, a coarser mesh of k-points may change the gradient by up to a quarter, or by 0.04 × 10²¹ V/m² where it is small.", "The remaining notes are on the crystal's structure and ground state.", "The magnetic order is undecided, since the lowest states are too close to rank with confidence."]}, "run_times": {"this_property": ["Our DFT code, r²SCAN single point with electric field gradients, 2 runs (9 atoms, spin-polarised): 49 s (2,187 k-points) and 1.9 min (3,993 k-points) on 16 vCPUs.", "Our DFT code, r²SCAN single point (9 atoms, 1,296 k-points, spin-polarised): 76 s on 16 vCPUs (Intel Xeon).", "Together these used 64 vCPU-minutes."]}}